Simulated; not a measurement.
{"formula": "Ag2GeTeO6", "space_group": "P-31c", "property": "refractive index and optical absorption", "method": {"name": "r²SCAN by independent particles, moved to HSE06's gap, without excitons, local fields, phonons or spin–orbit coupling", "program": "dft", "known_error": "In our tests on 54 crystals with direct gaps over 1.2 eV, it missed the refractive index measured below the gap by 3% on average, while Abbe numbers were about a quarter too high, and absorption near the edge was often only half the measured."}, "notes": ["The onsets share the error of HSE06's gap. In our tests on 80 compounds of Cu or Ag, HSE06 missed the measured gap by 0.35 eV on average, and was usually too narrow.", "The remaining notes are on the crystal's structure and ground state.", "r²SCAN puts Cu's and Ag's filled d levels too high, so such a compound's gap is typically 0.8 to 1.5 eV too narrow, and can close."], "caution": "Some of these results are doubtful; see the notes after them.", "structure": {"cell": {"a": 5.117, "c": 11.317}, "sites": [["Ag", "4f", "1/3", "2/3", 0.535], ["Ge", "2c", "1/3", "2/3", 0.25], ["Te", "2a", 0, 0, 0.25], ["O", "12i", 0.0539, 0.3393, 0.1545]], "relaxed_in": "r²SCAN", "starting_structure": "a guess, made by putting other elements into another crystal's structure, and relaxing or resizing it with learned potentials"}, "values": {"refractive_index_at_long_wavelengths": 2.03, "electronic_permittivity": 4.14, "refractive_index_at_589_nm": 2.11, "refractive_index_at_589_nm_by_polarisation": {"across c": 2.09, "along c": 2.16}, "birefringence_at_long_wavelengths": 0.033, "birefringence_at_589_nm": 0.071, "abbe_number": null, "onset_of_direct_absorption_at_1_per_μm_eV": 2.56, "onset_above_band_gap_eV": 0.81, "onset_of_direct_absorption_at_10_per_μm_eV": 4.11, "direct_absorption_at_589_nm_per_μm": 0.35, "efficiency_of_an_ideal_solar_cell_0.5_μm_thick_by_direct_absorption_percent": 12.9}, "ground_state": {"method": "r²SCAN", "program": "dft", "energy_above_hull_meV_per_atom": 0, "magnetic_order": "none"}, "notes_on_the_results": {"notes": ["Every transition is moved up by 1.15 eV, which makes the least direct gap 1.75 eV, as in HSE06. That is also its band gap.", "The transition across r²SCAN's least direct gap, at Γ, is weak: its Kane energy 2|p|²/m is 0.09 eV, as a mean over polarisations (0.14 across c and 0.00 along c). That is summed over the 2 transitions within about 0.03 eV of the lowest. The first transition at that point whose mean Kane energy is 1 eV or more lies 2.38 eV higher.", "Direct absorption that is under 1 per μm, but can still matter in a thick piece, begins at the least direct gap of 1.75 eV.", "Up to 9 eV, the mean ε₂, smoothed by 0.1 eV, has a peak of 2.3 at 4.8 eV.", "Light of 589 nm lies above the direct gap, so the index there is the real part of a complex one, which we haven't tested and which can change fast with the wavelength. The mean index rises by 0.0878 from 656 to 486 nm, for an Abbe number of 12.7, which doesn't count, since the crystal absorbs at or near those wavelengths.", "Sunlight (AM1.5G) offers 21.1 mA/cm² above the band gap of 1.75 eV, of which a film 500 nm thick on a mirror, with no reflection at its front, absorbs 9.8. With only the radiative loss of a perfect absorber with that gap, a film's efficiency would be 12.9%. That is as uncertain as the absorption near the edge.", "The shift exceeds the gap that it corrects, so the strength of the absorption near the edge is uncertain. If p, d or f levels of Te form a band edge, spin–orbit coupling mixes them, which can brighten a weak or forbidden transition, though not one that parity forbids."]}, "run_times": {"this_property": ["HSE06 single point with band energies (20 atoms, 75 k-points, bands at 4 k-points): 44 s on 16 vCPUs (AMD EPYC).", "r²SCAN single point with independent-particle optics (20 atoms, 150 k-points, 75-point k-mesh for the optics, 161 bands, k·p interpolation between the k-points): 69 s on 4 vCPUs (AMD EPYC).", "r²SCAN single point with independent-particle optics (20 atoms, 150 k-points, 1 k-point for the optics, 26 empty bands): 32 s on 4 vCPUs (AMD EPYC).", "Together these used 18 vCPU-minutes."]}}